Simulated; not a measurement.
{"formula": "Ag2CrO4", "space_group": "Pnma", "property": "relaxed structure and ground state", "method": {"name": "SCAN", "program": "VASP 6.6.1", "in_general": "The crystal is relaxed with density functional theory in VASP, a plane-wave PAW code, using SCAN, a meta-GGA functional, with spin. DFT starts from a learned potential's guess (PET-MAD or PET-OMat) where that lies near the starting structure, and from the starting structure too where the guess goes far. A few collinear magnetic orders are tried wherever a moment survives, and the relaxation keeps the starting symmetry unless such an order lowers it. All this is at 0 K, for perfectly ordered crystals, without zero-point energy, spin–orbit coupling, a Hubbard U or long-range dispersion forces. VASP gives the energies, forces and stresses, and our own optimiser moves the atoms and the cell, with the stress corrected for the finite cutoff."}, "structure": {"cell": {"a": 9.987, "b": 6.916, "c": 5.501}, "sites": [["Ag", "4a", 0, 0, 0], ["Ag", "4c", 0.1368, 0.25, 0.5087], ["Cr", "4c", 0.3177, 0.25, 0.0236], ["O", "4c", 0.153, 0.25, 0.0801], ["O", "4c", 0.3497, 0.25, 0.73], ["O", "8d", 0.1148, 0.556, 0.6495]], "relaxed_in": "SCAN", "starting_structure": "a measured one from the Crystallography Open Database", "before_relaxation": {"space_group": "Pnma", "cell": {"a": 10.063, "b": 7.029, "c": 5.54}, "sites": [["Ag", "4a", 0, 0, 0], ["Ag", "4c", 0.134, 0.25, 0.4967], ["Cr", "4c", 0.3161, 0.25, 0.0161], ["O", "4c", 0.1506, 0.25, 0.0677], ["O", "4c", 0.3502, 0.25, 0.7211], ["O", "8d", 0.1155, 0.5647, 0.6417]]}}, "values": {"volume_Å3_per_atom": 13.57, "density_g_per_cm3": 5.8, "formation_energy_eV_per_atom": -1.172, "band_gap_eV": 1.44, "least_direct_gap_eV": 1.53, "magnetic_order": "none"}, "measured": ["Measured at an unlisted temperature: a = 10.063 Å, b = 7.029 Å and c = 5.540 Å (Hackert and Jacobson, Journal of Solid State Chemistry, 1971; COD 1509782). The relaxed volume is 3.0% smaller. In the measured cell, the relaxed fractional coordinates put every atom within 0.08 Å of its measured place."], "notes_on_the_results": {"notes": ["Relaxed Ag₂CrO₄: space group Pnma, 28 atoms in the primitive cell, 13.57 Å³ per atom, 5.80 g/cm³", "Neighbours: Ag1 has 6 O (2 at 2.28, 2 at 2.35 and 2 at 2.62 Å) [AgO₆ octahedron, uneven bonds]. Ag2 has 6 O (4 at 2.26 to 2.45 and 2 at 2.98 Å) [2 more O at 3.15 to 3.21 Å]. Cr has 4 O (3 at 1.65 and 1 at 1.67 Å) [CrO₄ tetrahedron]. O1 has 1 Cr at 1.67 Å and 3 Ag (2 at 2.35 and 1 at 2.36 Å). O2 has 1 Cr at 1.65 Å and 3 Ag (1 at 2.45 and 2 at 2.62 Å). O3 has 1 Cr at 1.65 Å and 3 Ag (1 at 2.26, 1 at 2.28 and 1 at 2.98 Å). The shortest Ag–Cr distance is 3.19 Å and Ag–Ag 3.46 Å.", "DFT ends in this structure both from the starting structure and from a learned potential's guess.", "Formation energy: −1.172 eV per atom, from fcc Ag (space group Fm-3m), antiferromagnetic bcc Cr (space group Im-3m) and O₂ molecules.", "Magnetism: no moments survive from a start with parallel spins.", "Band gap (SCAN): 1.44 eV, indirect, from Γ to the zone-boundary point k = (0, 0.5, 0.5). The least direct gap is 1.53 eV, at a point near k = (0, 0, 0.28). Here k is in the reciprocal axes of the conventional cell."]}, "run_times": {"this_calculation": ["The learned potential PET-OMat, first guess at the structure, which DFT may not use (28 atoms): 11 s on 4 vCPUs (AMD EPYC).", "VASP, SCAN single point, 3 runs (28 atoms): from 7.4 min (18 k-points, spin-polarised, light settings) to 13 min (72 k-points) on 16 vCPUs, summing to 33 min.", "The learned potential PET-OMat, finite-difference Hessian to precondition DFT's relaxation, 2 runs (28 atoms): 9 to 10 s each on 4 vCPUs (Intel Xeon).", "VASP, SCAN relaxation, 2 runs (28 atoms, 5 steps): 21 min (12 k-points) and 24 min (18 k-points) on 16 vCPUs (AMD EPYC).", "VASP, SCAN single point with band energies (28 atoms, 24 k-points, bands at 71 k-points): 40 min on 16 vCPUs (Intel Xeon).", "Together these used 31 vCPU-hours."]}}